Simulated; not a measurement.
{"formula": "SrY3Fe", "space_group": "Pm-3m", "property": "magnetic ordering temperature, exchange couplings and magnons", "method": {"name": "r²SCAN linear response, with a classical Monte Carlo", "program": "The DFT code and UppASD 6.0.2"}, "notes": ["The spins are turned slightly, with all the electrons free to relax, and the energy is mapped on E = −Σ J e·e over pairs of unit vectors, so a positive J favours parallel spins.", "The Curie–Weiss temperature is much rougher than an ordering temperature, and can have the wrong sign where couplings compete.", "A coupling's neighbours are the number of such pairs that an atom of its first site has, on average.", "The remaining notes are on the crystal's structure and ground state.", "r²SCAN puts the magnetic metals Cr, Fe and Co too low in energy beside many of their compounds, so one that has been made can seem unstable, most of all where that element is among its competing phases.", "r²SCAN can give a metal moments that are too large, or that the real one lacks, and can choose the wrong order."], "caution": "Some of these results are doubtful; see the notes after them.", "values": {"curie_temperature_K": 173, "mean_field_temperature_K": 213, "curie_weiss_temperature_K": 213, "model_keeps_the_order": true, "magnon_bandwidth_meV": 111, "mean_spins_by_hirshfeld_partitioning_μB": {"Fe": 1.42}, "chief_couplings": [{"pair": "Fe–Fe", "distance_Å": 5.47, "neighbours": 6, "J_meV": 3.47}, {"pair": "Fe–Fe", "distance_Å": 7.73, "neighbours": 12, "J_meV": 2.95}, {"pair": "Fe–Fe", "distance_Å": 9.47, "neighbours": 8, "J_meV": 1.75}, {"pair": "Fe–Fe", "distance_Å": 10.94, "neighbours": 6, "J_meV": -2.64}, {"pair": "Fe–Fe", "distance_Å": 13.39, "neighbours": 24, "J_meV": -0.47}, {"pair": "Fe–Fe", "distance_Å": 15.46, "neighbours": 12, "J_meV": 0.76}]}, "structure": {"cell": {"a": 5.468}, "sites": [["Sr", "1a", 0, 0, 0], ["Y", "3c", 0, 0.5, 0.5], ["Fe", "1b", 0.5, 0.5, 0.5]], "relaxed_in": "r²SCAN", "starting_structure": "a calculated one from the Alexandria database"}, "ground_state": {"method": "r²SCAN", "program": "dft", "energy_above_hull_meV_per_atom": 190, "magnetic_order": "ferrimagnetic"}, "notes_on_the_results": {"notes": ["In this calculation it is a metal. The moments on Sr (0.16 μB) and Y (0.44 μB) count as induced, and not as spins. Induced moments are by Hirshfeld's partitioning. The spins of Fe are given the atoms' own moments, by Hirshfeld's partitioning, since the DFT code's figure for the moment that turns with each is much smaller, or of the other sign. The magnons depend on that choice, and are rough.", "All of one atom's couplings add up to: Fe +55.0 meV. The model fades them out between 12 and 24 Å, and each sum is of the faded ones, though the chief couplings are given whole.", "In the model this order is stable against every small turn, so no spiral, canting or other order lies lower.", "Couplings that oppose this order cancel 35% of those that favour it. The Monte Carlo's figure is sensitive to errors in that share.", "The magnons are from linear spin-wave theory without anisotropy, and the stiffness D of ħω = Dq² is 15100 meV Å². That is an exchange stiffness A of 2.1 pJ/m. The stiffness is for the crystal's own net moment, which is 0.04 times the sum of the model's spins. With the two so far apart, neither stiffness is given as a value. The higher magnons would be broadened by the electrons' spin flips.", "The response is on a k-mesh of 729 points, with a smearing of 0.1 eV.", "A metal's distant couplings converge slowly. In our test on 142 metals of up to 16 atoms, by the force theorem, a k-mesh 1.5 times as fine, with the couplings faded out by 36 Å, changed the mean-field temperature by a median 1%. It changed those stiffnesses and magnon speeds that we would give as values by a median 3%, and one in ten by over 14%, and it reversed the order's stability against small turns in 9 of the metals."]}, "run_times": {"this_property": ["r²SCAN single point (5 atoms, 5×5×5 k-mesh, spin-polarised, light settings): 13 s on 4 vCPUs (Intel Xeon).", "r²SCAN single point with exchange couplings (5 atoms, 9×9×9 k-mesh, spin-polarised): 6.9 min on 8 vCPUs (Intel Xeon).", "UppASD, classical Heisenberg Monte Carlo temperature scan with the model's ground state and spin waves (1 spin and 182 couplings per cell, supercells of some thousands of spins): 3.4 min on 2 vCPUs (Intel Xeon).", "Together these used 63 vCPU-minutes."]}}